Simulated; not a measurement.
{"formula": "FrYbSe2", "space_group": "R-3m", "property": "band gap", "method": {"name": "HSE06, without phonons or spin–orbit coupling", "program": "dft", "known_error": "We have no test on such magnets, and in our tests on 44 magnetic insulators of 3d metals HSE06 missed the measured gap by 0.7 eV on average."}, "notes": ["Whether the gap is direct is judged in the zone of the magnetic cell, which is twice as large as the crystal's primitive cell and folds its bands.", "HSE06 with spin–orbit coupling isn't set up here for magnets.", "Spin–orbit coupling, which is left out, splits a partly filled f shell, and may change this gap markedly.", "The remaining notes are on the crystal's structure and ground state.", "Nearly all the compounds of Fr from which the hull is built are copies of like elements' compounds, so a missing competing phase is likelier than usual.", "r²SCAN binds trivalent Yb too weakly, by about 0.6 eV for each Yb atom beyond its usual error, and divalent YbCl₂ by 0.4, in our tests against measurement. It also puts Yb's filled 4f levels too high, which narrows the gap of a compound of divalent Yb or closes it.", "r²SCAN+rVV10 can give a metal moments that are too large, or that the real one lacks, and can choose the wrong order."], "caution": "The crystal's structure or ground state is in some doubt; see the notes after the results.", "values": {"band_gap_eV": 1.55, "gap_type": "indirect", "least_direct_gap_eV": 1.7, "band_gap_with_spin_orbit_eV": null, "sizes_of_the_largest_moments_within_atomic_spheres_μB": {"Yb": 0.96}}, "structure": {"cell": {"a": 4.217, "c": 25.162}, "sites": [["Fr", "3a", 0, 0, 0], ["Yb", "3b", 0, 0, 0.5], ["Se", "6c", 0, 0, 0.2262]], "relaxed_in": "r²SCAN+rVV10", "starting_structure": "a guess, made by putting other elements into another crystal's structure, with its cell estimated from like compounds, by learned potentials and a fit to DFT's volumes"}, "ground_state": {"method": "r²SCAN+rVV10", "program": "dft", "energy_above_hull_meV_per_atom": 2, "band_gap_eV": 0.0, "band_gap_with_spin_orbit_eV": 0.0, "magnetic_order": "antiferromagnetic"}, "notes_on_the_results": {"notes": ["The structure was relaxed as a metal's, since r²SCAN+rVV10 leaves it no gap.", "The remaining notes are on the crystal's structure and ground state.", "With an open 4f shell on Yb, the crystal may really have a gap: in our tests r²SCAN left none in NaYbS₂, to which HSE06 gave 2.2 eV."]}, "run_times": {"this_property": ["HSE06 single point with band energies, 4 runs (8 atoms, 48 k-points, spin-polarised): from 10 min (bands at 6 k-points) to 15 min (bands at 10 k-points) on 32 vCPUs (Intel Xeon), summing to 49 min."]}}